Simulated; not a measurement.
{"formula": "Cd3BeS4", "space_group": "P-43m", "property": "band gap", "method": {"name": "HSE06, without phonons or spin–orbit coupling, but for the values that name the coupling", "program": "dft", "known_error": "In our tests on 150 semiconductors to which it gave 1 to 4 eV, HSE06 missed the measured gap by 0.3 eV on average, and was up to about 1 eV too narrow in ionic ones."}, "values": {"band_gap_eV": 2.76, "gap_type": "direct", "valence_top_at": "Γ", "conduction_bottom_at": "Γ", "least_direct_gap_eV": 2.76, "band_gap_with_spin_orbit_eV": 2.76}, "structure": {"cell": {"a": 5.616}, "sites": [["Cd", "3c", 0, 0.5, 0.5], ["Be", "1a", 0, 0, 0], ["S", "4e", 0.2216, 0.2216, 0.2216]], "relaxed_in": "r²SCAN", "starting_structure": "a calculated one from the Alexandria database"}, "ground_state": {"method": "r²SCAN", "program": "dft", "energy_above_hull_meV_per_atom": 51, "band_gap_eV": 2.17, "magnetic_order": "none"}, "notes_on_the_results": {"notes": ["The valence bands are as high at M, to within 0.01 eV.", "Spin–orbit coupling doesn't change the gap in r²SCAN on this structure, and so is taken not to change HSE06's."]}, "run_times": {"this_property": ["HSE06 single point with band energies (8 atoms, 54 k-points, bands at 2 k-points): 15 s on 16 vCPUs (AMD EPYC).", "r²SCAN+SOC single point with band energies (8 atoms, 54 k-points, with a search for the band edges over many further k-points): 14 s on 16 vCPUs (AMD EPYC).", "Together these used 7.7 vCPU-minutes.", "Of these, the runs added for a study of the band edges with spin–orbit coupling (methods run: r²SCAN+SOC) used 3.7 vCPU-minutes.", "A calculation may also rest on runs that weren't added for it."]}}